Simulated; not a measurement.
{"formula": "Y2AgAuS4", "space_group": "P-6m2", "property": "surface energy and band edges", "of": {"face": "(1 0 -1 0)", "terminations": ["AgS2, with 2 Y at 1.17 Å beneath it as cut", "AuS2, with 2 Y at 1.17 Å beneath it as cut"]}, "method": {"name": "r²SCAN+rVV10 on a slab", "program": "dft"}, "notes": ["The cut breaks 6.6 Y–S (2.73 Å) bonds per nm², for the two new faces together.", "The slab's two sides differ, so its energy and stress are their means, and any pair of numbers is in the order of the terminations.", "The slab is bare and stoichiometric. A learned potential (PET-OMat) chose its cut and starting positions, from which r²SCAN+rVV10 relaxed it, with its middle held.", "The values leave out spin–orbit coupling.", "The remaining notes are on the crystal's structure and ground state.", "r²SCAN+rVV10 puts Cu's and Ag's filled d levels too high, so such a compound's gap is typically 0.6 to 1.1 eV too narrow, and can close.", "With spin–orbit coupling a gap in r²SCAN+rVV10 is usually too narrow, so it needn't be nearer the real one than the gap without."], "caution": "Some of these results are doubtful; see the notes after them.", "structure": {"cell": {"a": 4.046, "c": 14.884}, "sites": [["Ag", "1a", 0, 0, 0], ["Y", "2h", "1/3", "2/3", 0.2523], ["Au", "1f", "2/3", "1/3", 0.5], ["S", "2g", 0, 0, 0.157], ["S", "2i", "2/3", "1/3", 0.3469]], "relaxed_in": "r²SCAN+rVV10", "starting_structure": "a calculated one from the Open Quantum Materials Database", "slab": {"atoms": 40, "thickness_A": 17.5, "surface_cell": {"a": 4.05, "b": 14.88, "gamma": 90.0}}}, "values": {"mean_surface_energy_J_per_m2": null, "ionisation_energy_eV": null, "electron_affinity_eV": null}, "ground_state": {"method": "r²SCAN+rVV10", "program": "dft", "energy_above_hull_meV_per_atom": 85, "magnetic_order": "none"}, "notes_on_the_results": {"notes": ["More than 3.5 Å below the face, neighbouring atoms move 1.0 Å against each other as the slab relaxes, so it may no longer be a piece of this crystal. So its figures are unreliable, and none is given as a value."], "on_the_method": {"known_error": "None applies, since it gives no value."}}, "run_times": {"this_property": ["The learned potential PET-OMat, first guess at the structure, which DFT may not use (8 atoms): 8 s on 4 vCPUs (AMD EPYC).", "The learned potential PET-OMat, screening and relaxations of candidate slabs, 3 runs (at most 128 atoms): from 85 s (1 face) to 9.8 min (13 faces) on 16 vCPUs (AMD EPYC), summing to 13 min.", "r²SCAN+rVV10 relaxation in a fixed cell, 6 runs (cell with vacuum): from 10 s (16 atoms, 12 k-points, 5 steps) to 45 s (72 atoms, 6 k-points, 7 steps) on 16 vCPUs (AMD EPYC), summing to 2.8 min.", "r²SCAN+rVV10 single point, 7 runs: from 9 s (8 atoms, 72 k-points) to 34 s (24 atoms, 10 k-points, cell with vacuum) on 4 vCPUs (AMD EPYC), summing to 2.0 min.", "r²SCAN+rVV10 single point, 5 runs (cell with vacuum): from 11 s (32 atoms, 15 k-points) to 25 s (40 atoms, 10 k-points) on 16 vCPUs (AMD EPYC), summing to 92 s.", "r²SCAN+rVV10 single point with band energies, 3 runs (cell with vacuum): from 31 s (32 atoms, 15 k-points, bands at 26 k-points) to 2.3 min (72 atoms, 6 k-points, bands at 14 k-points) on 16 vCPUs (AMD EPYC), summing to 3.5 min.", "r²SCAN+rVV10 single point with band energies, 2 runs (8 atoms, bands at 1 k-point): 5 s (50 k-points) and 6 s (72 k-points) on 4 vCPUs (AMD EPYC).", "HSE06 single point with band energies (8 atoms, 72 k-points, bands at 1 k-point): 24 s on 16 vCPUs (AMD EPYC).", "HSE06 single point, 2 runs (cell with vacuum): 17 s (16 atoms, 6 k-points) and 69 s (48 atoms, 2 k-points) on 16 vCPUs (AMD EPYC).", "Together these used 6.1 vCPU-hours.", "These runs were for 3 cuts of its faces together."]}}